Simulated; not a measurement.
{"material": "amorphous B₀.₈Hf₀.₂O₁.₃₇N₀.₁₅ on GaN", "family": "amorphous insulators on GaN and silicon carbide", "design": {"channel": "GaN", "host": "B", "guest": "Hf", "share": 0.2, "nitrogen": 0.1}, "what": "one periodic stack of amorphous B₀.₈Hf₀.₂O₁.₃₇N₀.₁₅ and GaN(0001), with two interfaces", "formula": "Ga120Hf10B40H18N128O77", "method": "Quenched from the melt with the learned potential PET-MAD, and partly relaxed in r²SCAN with the channel's inner planes held. The barriers use this stack's line-up, HSE06 edges for the channel, and dielectric-dependent PBE0 edges for the vibrating glass. The channel is two mirrored halves, whose backs are capped with hydrogen and face each other across a gap.", "check_against_measurements": {"summary": "Barriers for holes were compared with 18 photoemission values from three groups, mostly of simple oxides on GaN. A change of insulator within one group's values was 0.63 eV off, against 1.03 eV for predicting no change, but among the metal oxides alone it was hardly better than predicting no change. Barriers for electrons failed the same check (1.6 eV off, no better than no change), and oxynitrides, the interface's own dipole and the other properties are unchecked.", "properties": {"barrier for holes": {"bar": "missed, with an error in a change of 0.63 eV, where 0.5 was allowed and predicting no change gives 1.03", "least_change_taken_as_resolved": "0.65 eV"}}, "failed": {"barrier for electrons": "an error in a change of 1.63 eV, against a bar of 0.50 and 1.60 for predicting no change"}}, "known_limit": "Against 12 measured cases on GaN and SiC, ten of this method's conduction edges were within about 0.8 eV, as often high as low. MgO's was about 3 eV too low, and that of an oxide of Al and Ti 1.5 eV too high. So a change in the barrier for electrons between insulators was no better than predicting none.", "caveats": ["By our own rule, a cell is partly crystallised if its cations' strongest Bragg peak is over half a perfect crystal's. Glassy ones have 0.15 to 0.4 of it, and some lie between.", "The hybrid's gaps of these glasses can miss those of real films by about 2 eV either way. Silica's is 9.9 eV against a measured 8.9 (Afanas'ev and Stesmans, 2000), and MgO's barriers on GaN are 2.3 eV for holes and 0.1 for electrons, against a measured 1.2 and 2.8 (Supardan and colleagues, 2019)."], "quench_ps": 13.8, "partly_crystallised": false, "strongest_bragg_peak_of_the_cations": 0.239, "barriers_ev": {"electrons": 3.441, "holes": 1.394}, "r2scan_gap_at_one_k_point_ev": 1.17, "largest_force_left_ev_angstrom": 0.045, "structure_from_learned_potential": {"lattice_angstrom": [[9.567, 5.524, 0.0], [-9.567, 5.524, 0.0], [0.0, 0.0, 46.491]], "sites_fractional": [["Ga", 0.0066, 0.501, 0.6015], ["Ga", 0.1579, 0.8265, 0.6036], ["Ga", 0.9976, 0.9989, 0.6021], ["Ga", 0.1729, 0.3354, 0.6032], ["Ga", 0.3309, 0.6663, 0.6024], ["Ga", 0.327, 0.16, 0.606], ["Ga", 0.4996, 0.4954, 0.6067], ["Ga", 0.6698, 0.8358, 0.5967], ["Ga", 0.4962, 0.0026, 0.6022], ["Ga", 0.6694, 0.3338, 0.6029], ["Ga", 0.8356, 0.6687, 0.5999], ["Ga", 0.8317, 0.1715, 0.6027], ["N", 0.1682, 0.6691, 0.5877], ["N", 0.3251, 0.994, 0.5899], ["N", 0.1658, 0.1635, 0.59], ["N", 0.3409, 0.5041, 0.5897], ["N", 0.5009, 0.8355, 0.5906], ["N", 0.4969, 0.3277, 0.5917], ["N", 0.665, 0.6657, 0.5897], ["N", 0.8323, 0.0056, 0.5887], ["N", 0.664, 0.1672, 0.5886], ["N", 0.8356, 0.4983, 0.589], ["N", 0.9992, 0.8348, 0.5879], ["N", 0.0039, 0.3312, 0.5895], ["Ga", 0.1668, 0.6677, 0.5468], ["Ga", 0.3312, 0.9993, 0.548], ["Ga", 0.1674, 0.1663, 0.5479], ["Ga", 0.3348, 0.5005, 0.5479], ["Ga", 0.4984, 0.8336, 0.5471], ["Ga", 0.4988, 0.332, 0.5487], ["Ga", 0.6655, 0.6646, 0.5469], ["Ga", 0.8348, 0.0023, 0.5466], ["Ga", 0.6664, 0.167, 0.5471], ["Ga", 0.8337, 0.4988, 0.5471], ["Ga", 0.0011, 0.834, 0.5468], ["Ga", 0.0012, 0.333, 0.5475], ["N", 0.0, 0.5, 0.5339], ["N", 0.1667, 0.8333, 0.5339], ["N", 0.0, 0.0, 0.5339], ["N", 0.1667, 0.3333, 0.5339], ["N", 0.3333, 0.6667, 0.5339], ["N", 0.3333, 0.1667, 0.5339], ["N", 0.5, 0.5, 0.5339], ["N", 0.6667, 0.8333, 0.5339], ["N", 0.5, 0.0, 0.5339], ["N", 0.6667, 0.3333, 0.5339], ["N", 0.8333, 0.6667, 0.5339], ["N", 0.8333, 0.1667, 0.5339], ["Ga", 0.0, 0.5, 0.4918], ["Ga", 0.1667, 0.8333, 0.4918], ["Ga", 0.0, 0.0, 0.4918], ["Ga", 0.1667, 0.3333, 0.4918], ["Ga", 0.3333, 0.6667, 0.4918], ["Ga", 0.3333, 0.1667, 0.4918], ["Ga", 0.5, 0.5, 0.4918], ["Ga", 0.6667, 0.8333, 0.4918], ["Ga", 0.5, 0.0, 0.4918], ["Ga", 0.6667, 0.3333, 0.4918], ["Ga", 0.8333, 0.6667, 0.4918], ["Ga", 0.8333, 0.1667, 0.4918], ["N", 0.1667, 0.6667, 0.478], ["N", 0.3333, 1.0, 0.478], ["N", 0.1667, 0.1667, 0.478], ["N", 0.3333, 0.5, 0.478], ["N", 0.5, 0.8333, 0.478], ["N", 0.5, 0.3333, 0.478], ["N", 0.6667, 0.6667, 0.478], ["N", 0.8333, 1.0, 0.478], ["N", 0.6667, 0.1667, 0.478], ["N", 0.8333, 0.5, 0.478], ["N", 0.0, 0.8333, 0.478], ["N", 1.0, 0.3333, 0.478], ["Ga", 0.1667, 0.6667, 0.4359], ["Ga", 0.3333, 1.0, 0.4359], ["Ga", 0.1667, 0.1667, 0.4359], ["Ga", 0.3333, 0.5, 0.4359], ["Ga", 0.5, 0.8333, 0.4359], ["Ga", 0.5, 0.3333, 0.4359], ["Ga", 0.6667, 0.6667, 0.4359], ["Ga", 0.8333, 1.0, 0.4359], ["Ga", 0.6667, 0.1667, 0.4359], ["Ga", 0.8333, 0.5, 0.4359], ["Ga", 0.0, 0.8333, 0.4359], ["Ga", 1.0, 0.3333, 0.4359], ["N", 0.0, 0.5, 0.4221], ["N", 0.1667, 0.8333, 0.4221], ["N", 0.0, 0.0, 0.4221], ["N", 0.1667, 0.3333, 0.4221], ["N", 0.3333, 0.6667, 0.4221], ["N", 0.3333, 0.1667, 0.4221], ["N", 0.5, 0.5, 0.4221], ["N", 0.6667, 0.8333, 0.4221], ["N", 0.5, 0.0, 0.4221], ["N", 0.6667, 0.3333, 0.4221], ["N", 0.8333, 0.6667, 0.4221], ["N", 0.8333, 0.1667, 0.4221], ["Ga", 0.0, 0.5, 0.38], ["Ga", 0.1667, 0.8333, 0.38], ["Ga", 0.0, 0.0, 0.38], ["Ga", 0.1667, 0.3333, 0.38], ["Ga", 0.3333, 0.6667, 0.38], ["Ga", 0.3333, 0.1667, 0.38], ["Ga", 0.5, 0.5, 0.38], ["Ga", 0.6667, 0.8333, 0.38], ["Ga", 0.5, 0.0, 0.38], ["Ga", 0.6667, 0.3333, 0.38], ["Ga", 0.8333, 0.6667, 0.38], ["Ga", 0.8333, 0.1667, 0.38], ["N", 0.1667, 0.6667, 0.3663], ["N", 0.3333, 1.0, 0.3663], ["N", 0.1667, 0.1667, 0.3663], ["N", 0.3333, 0.5, 0.3663], ["N", 0.5, 0.8333, 0.3663], ["N", 0.5, 0.3333, 0.3663], ["N", 0.6667, 0.6667, 0.3663], ["N", 0.8333, 1.0, 0.3663], ["N", 0.6667, 0.1667, 0.3663], ["N", 0.8333, 0.5, 0.3663], ["N", 0.0, 0.8333, 0.3663], ["N", 1.0, 0.3333, 0.3663], ["H", 0.3333, 1.0, 0.3443], ["H", 0.1667, 0.1667, 0.3443], ["H", 0.3333, 0.5, 0.3443], ["H", 0.5, 0.8333, 0.3443], ["H", 0.6667, 0.6667, 0.3443], ["H", 0.6667, 0.1667, 0.3443], ["H", 0.8333, 0.5, 0.3443], ["H", 0.0, 0.8333, 0.3443], ["H", 1.0, 0.3333, 0.3443], ["Ga", 0.0016, 0.4973, 0.0043], ["Ga", 0.1621, 0.823, 0.9982], ["Ga", 0.9997, 0.998, 0.9993], ["Ga", 0.1721, 0.3349, 0.9988], ["Ga", 0.343, 0.6711, 0.9976], ["Ga", 0.3334, 0.1656, 0.9984], ["Ga", 0.5051, 0.4985, 0.9999], ["Ga", 0.6677, 0.8357, 0.0003], ["Ga", 0.5006, 0.0015, 0.9995], ["Ga", 0.6665, 0.3297, 0.003], ["Ga", 0.8336, 0.6638, 0.0002], ["Ga", 0.8371, 0.1678, 0.0042], ["N", 0.1719, 0.664, 0.0136], ["N", 0.328, 0.9947, 0.0122], ["N", 0.1668, 0.1655, 0.0129], ["N", 0.3395, 0.502, 0.0123], ["N", 0.504, 0.8385, 0.0146], ["N", 0.4986, 0.3295, 0.0147], ["N", 0.6701, 0.6694, 0.0134], ["N", 0.8342, 0.9991, 0.0146], ["N", 0.6675, 0.1649, 0.0144], ["N", 0.8339, 0.4987, 0.0153], ["N", 0.0003, 0.8295, 0.0126], ["N", 0.0053, 0.3329, 0.0163], ["Ga", 0.169, 0.6677, 0.0557], ["Ga", 0.3323, 0.9994, 0.0548], ["Ga", 0.1669, 0.1668, 0.0551], ["Ga", 0.334, 0.5006, 0.055], ["Ga", 0.5005, 0.8341, 0.0558], ["Ga", 0.4987, 0.3325, 0.0561], ["Ga", 0.6671, 0.6672, 0.0557], ["Ga", 0.8333, 0.9989, 0.0563], ["Ga", 0.6659, 0.1657, 0.0566], ["Ga", 0.8333, 0.5002, 0.0569], ["Ga", 0.0005, 0.8329, 0.0553], ["Ga", 0.0016, 0.3333, 0.0572], ["N", 0.0, 0.5, 0.0696], ["N", 0.1667, 0.8333, 0.0696], ["N", 0.0, 0.0, 0.0696], ["N", 0.1667, 0.3333, 0.0696], ["N", 0.3333, 0.6667, 0.0696], ["N", 0.3333, 0.1667, 0.0696], ["N", 0.5, 0.5, 0.0696], ["N", 0.6667, 0.8333, 0.0696], ["N", 0.5, 0.0, 0.0696], ["N", 0.6667, 0.3333, 0.0696], ["N", 0.8333, 0.6667, 0.0696], ["N", 0.8333, 0.1667, 0.0696], ["Ga", 0.0, 0.5, 0.1117], ["Ga", 0.1667, 0.8333, 0.1117], ["Ga", 0.0, 0.0, 0.1117], ["Ga", 0.1667, 0.3333, 0.1117], ["Ga", 0.3333, 0.6667, 0.1117], ["Ga", 0.3333, 0.1667, 0.1117], ["Ga", 0.5, 0.5, 0.1117], ["Ga", 0.6667, 0.8333, 0.1117], ["Ga", 0.5, 0.0, 0.1117], ["Ga", 0.6667, 0.3333, 0.1117], ["Ga", 0.8333, 0.6667, 0.1117], ["Ga", 0.8333, 0.1667, 0.1117], ["N", 0.1667, 0.6667, 0.1255], ["N", 0.3333, 1.0, 0.1255], ["N", 0.1667, 0.1667, 0.1255], ["N", 0.3333, 0.5, 0.1255], ["N", 0.5, 0.8333, 0.1255], ["N", 0.5, 0.3333, 0.1255], ["N", 0.6667, 0.6667, 0.1255], ["N", 0.8333, 1.0, 0.1255], ["N", 0.6667, 0.1667, 0.1255], ["N", 0.8333, 0.5, 0.1255], ["N", 0.0, 0.8333, 0.1255], ["N", 1.0, 0.3333, 0.1255], ["Ga", 0.1667, 0.6667, 0.1676], ["Ga", 0.3333, 1.0, 0.1676], ["Ga", 0.1667, 0.1667, 0.1676], ["Ga", 0.3333, 0.5, 0.1676], ["Ga", 0.5, 0.8333, 0.1676], ["Ga", 0.5, 0.3333, 0.1676], ["Ga", 0.6667, 0.6667, 0.1676], ["Ga", 0.8333, 1.0, 0.1676], ["Ga", 0.6667, 0.1667, 0.1676], ["Ga", 0.8333, 0.5, 0.1676], ["Ga", 0.0, 0.8333, 0.1676], ["Ga", 1.0, 0.3333, 0.1676], ["N", 0.0, 0.5, 0.1814], ["N", 0.1667, 0.8333, 0.1814], ["N", 0.0, 0.0, 0.1814], ["N", 0.1667, 0.3333, 0.1814], ["N", 0.3333, 0.6667, 0.1814], ["N", 0.3333, 0.1667, 0.1814], ["N", 0.5, 0.5, 0.1814], ["N", 0.6667, 0.8333, 0.1814], ["N", 0.5, 0.0, 0.1814], ["N", 0.6667, 0.3333, 0.1814], ["N", 0.8333, 0.6667, 0.1814], ["N", 0.8333, 0.1667, 0.1814], ["Ga", 0.0, 0.5, 0.2235], ["Ga", 0.1667, 0.8333, 0.2235], ["Ga", 0.0, 0.0, 0.2235], ["Ga", 0.1667, 0.3333, 0.2235], ["Ga", 0.3333, 0.6667, 0.2235], ["Ga", 0.3333, 0.1667, 0.2235], ["Ga", 0.5, 0.5, 0.2235], ["Ga", 0.6667, 0.8333, 0.2235], ["Ga", 0.5, 0.0, 0.2235], ["Ga", 0.6667, 0.3333, 0.2235], ["Ga", 0.8333, 0.6667, 0.2235], ["Ga", 0.8333, 0.1667, 0.2235], ["N", 0.1667, 0.6667, 0.2372], ["N", 0.3333, 1.0, 0.2372], ["N", 0.1667, 0.1667, 0.2372], ["N", 0.3333, 0.5, 0.2372], ["N", 0.5, 0.8333, 0.2372], ["N", 0.5, 0.3333, 0.2372], ["N", 0.6667, 0.6667, 0.2372], ["N", 0.8333, 1.0, 0.2372], ["N", 0.6667, 0.1667, 0.2372], ["N", 0.8333, 0.5, 0.2372], ["N", 0.0, 0.8333, 0.2372], ["N", 1.0, 0.3333, 0.2372], ["H", 0.3333, 1.0, 0.2592], ["H", 0.1667, 0.1667, 0.2592], ["H", 0.3333, 0.5, 0.2592], ["H", 0.5, 0.8333, 0.2592], ["H", 0.6667, 0.6667, 0.2592], ["H", 0.6667, 0.1667, 0.2592], ["H", 0.8333, 0.5, 0.2592], ["H", 0.0, 0.8333, 0.2592], ["H", 1.0, 0.3333, 0.2592], ["O", 0.6063, 0.9787, 0.8744], ["B", 0.015, 0.1653, 0.7948], ["Hf", 0.2476, 0.4933, 0.8047], ["N", 0.3917, 0.7267, 0.9593], ["O", 0.5727, 0.5051, 0.6428], ["O", 0.481, 0.2837, 0.9189], ["O", 0.8108, 0.5951, 0.9606], ["O", 0.0314, 0.1934, 0.9183], ["O", 0.7582, 0.9215, 0.9006], ["O", 0.4959, 0.8333, 0.7533], ["O", 0.2217, 0.6046, 0.8657], ["O", 0.6889, 0.1871, 0.6828], ["B", 0.5604, 0.4435, 0.717], ["O", 0.8538, 0.6564, 0.639], ["Hf", 0.2342, 0.1082, 0.694], ["O", 0.9556, 0.9747, 0.9615], ["O", 0.36, 0.8843, 0.8164], ["B", 0.1581, 0.0734, 0.7597], ["O", 0.496, 0.0346, 0.9601], ["B", 0.4644, 0.9035, 0.7302], ["B", 0.7773, 0.3626, 0.8826], ["O", 0.0519, 0.5104, 0.6394], ["N", 0.269, 0.8023, 0.8967], ["B", 0.0743, 0.0187, 0.8775], ["O", 0.2753, 0.2954, 0.926], ["Hf", 0.8639, 0.0445, 0.9366], ["O", 0.871, 0.2047, 0.9635], ["B", 0.0032, 0.8401, 0.8947], ["B", 0.9576, 0.299, 0.728], ["B", 0.3936, 0.6841, 0.751], ["O", 0.5535, 0.5003, 0.855], ["B", 0.4189, 0.0749, 0.6555], ["B", 0.3446, 0.9404, 0.8857], ["O", 0.4396, 0.093, 0.6857], ["O", 0.1915, 0.9534, 0.8193], ["B", 0.1421, 0.6194, 0.8455], ["Hf", 0.9685, 0.5857, 0.9326], ["O", 0.0592, 0.3088, 0.7888], ["O", 0.6759, 0.2186, 0.8806], ["O", 0.0314, 0.7445, 0.7947], ["O", 0.0502, 0.0715, 0.6803], ["B", 0.5464, 0.6575, 0.7142], ["O", 0.136, 0.3658, 0.6771], ["O", 0.978, 0.3965, 0.707], ["O", 0.8771, 0.518, 0.7849], ["O", 0.1067, 0.7815, 0.6423], ["O", 0.1408, 0.7717, 0.9583], ["O", 0.4253, 0.0289, 0.908], ["B", 0.7895, 0.8488, 0.8803], ["O", 0.1641, 0.5902, 0.6834], ["O", 0.7865, 0.0157, 0.7141], ["N", 0.5759, 0.04, 0.7222], ["B", 0.1262, 0.887, 0.7946], ["N", 0.4314, 0.5964, 0.7345], ["O", 0.3353, 0.8244, 0.7199], ["B", 0.2022, 0.2545, 0.849], ["B", 0.6734, 0.6312, 0.8515], ["O", 0.7998, 0.4039, 0.9111], ["O", 0.3067, 0.6656, 0.6413], ["B", 0.5286, 0.7989, 0.9471], ["O", 0.62, 0.3811, 0.7033], ["O", 0.9807, 0.4515, 0.9641], ["O", 0.6062, 0.5794, 0.7051], ["B", 0.6824, 0.1128, 0.8651], ["O", 0.148, 0.9506, 0.7689], ["B", 0.1496, 0.2756, 0.9347], ["O", 0.1341, 0.9606, 0.8964], ["B", 0.9736, 0.6383, 0.7727], ["N", 0.9326, 0.8921, 0.8762], ["O", 0.3184, 0.3163, 0.6848], ["O", 0.9318, 0.9473, 0.638], ["N", 0.093, 0.1415, 0.7733], ["O", 0.2823, 0.3964, 0.766], ["O", 0.3362, 0.1713, 0.9595], ["O", 0.7738, 0.1494, 0.8426], ["B", 0.9387, 0.9705, 0.6665], ["O", 0.5992, 0.7896, 0.7049], ["O", 0.149, 0.9018, 0.6973], ["Hf", 0.4794, 0.825, 0.8], ["B", 0.6353, 0.9524, 0.9032], ["B", 0.736, 0.2351, 0.6556], ["B", 0.5241, 0.3878, 0.8402], ["B", 0.6729, 0.4808, 0.9599], ["O", 0.8095, 0.1889, 0.6412], ["O", 0.9524, 0.7161, 0.907], ["O", 0.773, 0.6459, 0.8328], ["O", 0.0756, 0.3017, 0.7366], ["O", 0.0206, 0.6644, 0.7455], ["O", 0.2543, 0.3371, 0.6375], ["Hf", 0.1253, 0.7307, 0.7098], ["B", 0.9965, 0.3343, 0.9612], ["O", 0.7085, 0.3414, 0.6447], ["O", 0.8219, 0.2143, 0.7376], ["O", 0.2311, 0.1303, 0.7353], ["O", 0.5217, 0.8374, 0.9185], ["O", 0.5626, 0.4991, 0.9623], ["Hf", 0.7083, 0.5067, 0.6682], ["B", 0.2964, 0.9417, 0.8325], ["O", 0.3234, 0.1098, 0.6456], ["O", 0.466, 0.3966, 0.7388], ["O", 0.0749, 0.6926, 0.8496], ["O", 0.7002, 0.0761, 0.9212], ["B", 0.7291, 0.0895, 0.7256], ["B", 0.0932, 0.445, 0.6898], ["B", 0.2402, 0.3424, 0.6665], ["O", 0.671, 0.9626, 0.8089], ["O", 0.4932, 0.03, 0.6409], ["B", 0.3891, 0.4575, 0.746], ["O", 0.6787, 0.7346, 0.8683], ["O", 0.4994, 0.2859, 0.8257], ["O", 0.2947, 0.6446, 0.771], ["B", 0.5656, 0.1108, 0.6971], ["O", 0.1116, 0.5447, 0.82], ["O", 0.3442, 0.9917, 0.8591], ["B", 0.7852, 0.0665, 0.8219], ["B", 0.3664, 0.2534, 0.9352], ["Hf", 0.5929, 0.1933, 0.928], ["O", 0.8285, 0.4362, 0.8586], ["Hf", 0.9013, 0.5749, 0.827], ["B", 0.736, 0.8932, 0.6996], ["O", 0.4389, 0.6471, 0.8149], ["O", 0.8138, 0.8717, 0.6804], ["O", 0.9427, 0.6409, 0.6811], ["O", 0.6596, 0.8544, 0.9599], ["O", 0.914, 0.0877, 0.8136], ["B", 0.2027, 0.659, 0.8915], ["B", 0.979, 0.7011, 0.654], ["B", 0.1287, 0.2841, 0.7626], ["Hf", 0.3345, 0.8565, 0.9386], ["N", 0.138, 0.1415, 0.8629], ["B", 0.1772, 0.5946, 0.652], ["N", 0.1297, 0.3429, 0.9596], ["O", 0.6636, 0.3481, 0.9623], ["O", 0.2593, 0.364, 0.8331], ["O", 0.1117, 0.5676, 0.9114]]}, "structure_after_r2scan": {"lattice_angstrom": [[9.567, 5.524, 0.0], [-9.567, 5.524, 0.0], [0.0, 0.0, 46.491]], "sites_fractional": [["Ga", 0.0062, 0.5013, 0.6019], ["Ga", 0.1568, 0.8267, 0.6041], ["Ga", 0.9939, 0.9984, 0.6027], ["Ga", 0.1717, 0.3356, 0.6036], ["Ga", 0.3307, 0.6669, 0.6027], ["Ga", 0.3267, 0.1601, 0.6059], ["Ga", 0.4983, 0.496, 0.607], ["Ga", 0.6715, 0.8372, 0.598], ["Ga", 0.4958, 0.0028, 0.6025], ["Ga", 0.6688, 0.3348, 0.6035], ["Ga", 0.8345, 0.6687, 0.6004], ["Ga", 0.8305, 0.1726, 0.6031], ["N", 0.1677, 0.6699, 0.5879], ["N", 0.3245, 0.9939, 0.5899], ["N", 0.1641, 0.1628, 0.5904], ["N", 0.3397, 0.5044, 0.5898], ["N", 0.5014, 0.836, 0.5908], ["N", 0.4966, 0.3287, 0.5918], ["N", 0.6647, 0.6663, 0.5898], ["N", 0.8314, 0.0076, 0.5884], ["N", 0.6628, 0.1681, 0.5887], ["N", 0.8353, 0.4988, 0.5892], ["N", 0.9983, 0.8355, 0.5882], ["N", 0.0032, 0.3319, 0.5896], ["Ga", 0.1667, 0.6678, 0.547], ["Ga", 0.331, 0.999, 0.5481], ["Ga", 0.1669, 0.1661, 0.5482], ["Ga", 0.3348, 0.5006, 0.5481], ["Ga", 0.4988, 0.8337, 0.5475], ["Ga", 0.499, 0.3322, 0.5488], ["Ga", 0.6655, 0.6649, 0.5473], ["Ga", 0.8344, 0.0025, 0.5467], ["Ga", 0.6663, 0.1672, 0.5473], ["Ga", 0.8337, 0.4989, 0.5474], ["Ga", 0.001, 0.8342, 0.5471], ["Ga", 0.001, 0.333, 0.5477], ["N", 0.0, 0.5, 0.5339], ["N", 0.1667, 0.8333, 0.5339], ["N", 0.0, 0.0, 0.5339], ["N", 0.1667, 0.3333, 0.5339], ["N", 0.3333, 0.6667, 0.5339], ["N", 0.3333, 0.1667, 0.5339], ["N", 0.5, 0.5, 0.5339], ["N", 0.6667, 0.8333, 0.5339], ["N", 0.5, 0.0, 0.5339], ["N", 0.6667, 0.3333, 0.5339], ["N", 0.8333, 0.6667, 0.5339], ["N", 0.8333, 0.1667, 0.5339], ["Ga", 0.0, 0.5, 0.4918], ["Ga", 0.1667, 0.8333, 0.4918], ["Ga", 0.0, 0.0, 0.4918], ["Ga", 0.1667, 0.3333, 0.4918], ["Ga", 0.3333, 0.6667, 0.4918], ["Ga", 0.3333, 0.1667, 0.4918], ["Ga", 0.5, 0.5, 0.4918], ["Ga", 0.6667, 0.8333, 0.4918], ["Ga", 0.5, 0.0, 0.4918], ["Ga", 0.6667, 0.3333, 0.4918], ["Ga", 0.8333, 0.6667, 0.4918], ["Ga", 0.8333, 0.1667, 0.4918], ["N", 0.1667, 0.6667, 0.478], ["N", 0.3333, 1.0, 0.478], ["N", 0.1667, 0.1667, 0.478], ["N", 0.3333, 0.5, 0.478], ["N", 0.5, 0.8333, 0.478], ["N", 0.5, 0.3333, 0.478], ["N", 0.6667, 0.6667, 0.478], ["N", 0.8333, 1.0, 0.478], ["N", 0.6667, 0.1667, 0.478], ["N", 0.8333, 0.5, 0.478], ["N", 0.0, 0.8333, 0.478], ["N", 1.0, 0.3333, 0.478], ["Ga", 0.1667, 0.6667, 0.4359], ["Ga", 0.3333, 1.0, 0.4359], ["Ga", 0.1667, 0.1667, 0.4359], ["Ga", 0.3333, 0.5, 0.4359], ["Ga", 0.5, 0.8333, 0.4359], ["Ga", 0.5, 0.3333, 0.4359], ["Ga", 0.6667, 0.6667, 0.4359], ["Ga", 0.8333, 1.0, 0.4359], ["Ga", 0.6667, 0.1667, 0.4359], ["Ga", 0.8333, 0.5, 0.4359], ["Ga", 0.0, 0.8333, 0.4359], ["Ga", 1.0, 0.3333, 0.4359], ["N", 0.0, 0.5, 0.4221], ["N", 0.1667, 0.8333, 0.4221], ["N", 0.0, 0.0, 0.4221], ["N", 0.1667, 0.3333, 0.4221], ["N", 0.3333, 0.6667, 0.4221], ["N", 0.3333, 0.1667, 0.4221], ["N", 0.5, 0.5, 0.4221], ["N", 0.6667, 0.8333, 0.4221], ["N", 0.5, 0.0, 0.4221], ["N", 0.6667, 0.3333, 0.4221], ["N", 0.8333, 0.6667, 0.4221], ["N", 0.8333, 0.1667, 0.4221], ["Ga", 0.0, 0.5, 0.38], ["Ga", 0.1667, 0.8333, 0.38], ["Ga", 0.0, 0.0, 0.38], ["Ga", 0.1667, 0.3333, 0.38], ["Ga", 0.3333, 0.6667, 0.38], ["Ga", 0.3333, 0.1667, 0.38], ["Ga", 0.5, 0.5, 0.38], ["Ga", 0.6667, 0.8333, 0.38], ["Ga", 0.5, 0.0, 0.38], ["Ga", 0.6667, 0.3333, 0.38], ["Ga", 0.8333, 0.6667, 0.38], ["Ga", 0.8333, 0.1667, 0.38], ["N", 0.1667, 0.6667, 0.3663], ["N", 0.3333, 1.0, 0.3663], ["N", 0.1667, 0.1667, 0.3663], ["N", 0.3333, 0.5, 0.3663], ["N", 0.5, 0.8333, 0.3663], ["N", 0.5, 0.3333, 0.3663], ["N", 0.6667, 0.6667, 0.3663], ["N", 0.8333, 1.0, 0.3663], ["N", 0.6667, 0.1667, 0.3663], ["N", 0.8333, 0.5, 0.3663], ["N", 0.0, 0.8333, 0.3663], ["N", 1.0, 0.3333, 0.3663], ["H", 0.3333, 1.0, 0.3443], ["H", 0.1667, 0.1667, 0.3443], ["H", 0.3333, 0.5, 0.3443], ["H", 0.5, 0.8333, 0.3443], ["H", 0.6667, 0.6667, 0.3443], ["H", 0.6667, 0.1667, 0.3443], ["H", 0.8333, 0.5, 0.3443], ["H", 0.0, 0.8333, 0.3443], ["H", 1.0, 0.3333, 0.3443], ["Ga", 0.0009, 0.4979, 0.0042], ["Ga", 0.1617, 0.8242, 0.9982], ["Ga", 0.9991, 0.9992, 0.9991], ["Ga", 0.1711, 0.3355, 0.9989], ["Ga", 0.3422, 0.672, 0.9976], ["Ga", 0.3327, 0.1667, 0.9984], ["Ga", 0.5044, 0.4992, 0.0001], ["Ga", 0.6668, 0.8367, 0.0001], ["Ga", 0.4994, 0.0023, 0.9994], ["Ga", 0.6664, 0.3307, 0.0027], ["Ga", 0.8329, 0.6648, 0.0001], ["Ga", 0.8362, 0.1678, 0.0041], ["N", 0.1711, 0.6645, 0.0137], ["N", 0.3277, 0.9958, 0.0124], ["N", 0.1662, 0.1663, 0.0131], ["N", 0.3392, 0.5027, 0.0124], ["N", 0.5038, 0.8397, 0.0147], ["N", 0.4988, 0.3301, 0.0148], ["N", 0.6698, 0.6706, 0.0135], ["N", 0.8333, 0.9997, 0.0147], ["N", 0.6669, 0.1658, 0.0143], ["N", 0.8336, 0.4997, 0.0153], ["N", 0.9996, 0.8305, 0.0126], ["N", 0.0042, 0.3333, 0.0163], ["Ga", 0.1689, 0.6676, 0.0556], ["Ga", 0.3321, 0.9995, 0.0548], ["Ga", 0.1666, 0.1669, 0.055], ["Ga", 0.334, 0.5007, 0.0549], ["Ga", 0.5005, 0.8344, 0.0557], ["Ga", 0.4986, 0.3325, 0.0561], ["Ga", 0.6671, 0.6676, 0.0556], ["Ga", 0.8331, 0.999, 0.0561], ["Ga", 0.6658, 0.1658, 0.0564], ["Ga", 0.8332, 0.5003, 0.0567], ["Ga", 0.0004, 0.8331, 0.0551], ["Ga", 0.0015, 0.3334, 0.0571], ["N", 0.0, 0.5, 0.0696], ["N", 0.1667, 0.8333, 0.0696], ["N", 0.0, 0.0, 0.0696], ["N", 0.1667, 0.3333, 0.0696], ["N", 0.3333, 0.6667, 0.0696], ["N", 0.3333, 0.1667, 0.0696], ["N", 0.5, 0.5, 0.0696], ["N", 0.6667, 0.8333, 0.0696], ["N", 0.5, 0.0, 0.0696], ["N", 0.6667, 0.3333, 0.0696], ["N", 0.8333, 0.6667, 0.0696], ["N", 0.8333, 0.1667, 0.0696], ["Ga", 0.0, 0.5, 0.1117], ["Ga", 0.1667, 0.8333, 0.1117], ["Ga", 0.0, 0.0, 0.1117], ["Ga", 0.1667, 0.3333, 0.1117], ["Ga", 0.3333, 0.6667, 0.1117], ["Ga", 0.3333, 0.1667, 0.1117], ["Ga", 0.5, 0.5, 0.1117], ["Ga", 0.6667, 0.8333, 0.1117], ["Ga", 0.5, 0.0, 0.1117], ["Ga", 0.6667, 0.3333, 0.1117], ["Ga", 0.8333, 0.6667, 0.1117], ["Ga", 0.8333, 0.1667, 0.1117], ["N", 0.1667, 0.6667, 0.1255], ["N", 0.3333, 1.0, 0.1255], ["N", 0.1667, 0.1667, 0.1255], ["N", 0.3333, 0.5, 0.1255], ["N", 0.5, 0.8333, 0.1255], ["N", 0.5, 0.3333, 0.1255], ["N", 0.6667, 0.6667, 0.1255], ["N", 0.8333, 1.0, 0.1255], ["N", 0.6667, 0.1667, 0.1255], ["N", 0.8333, 0.5, 0.1255], ["N", 0.0, 0.8333, 0.1255], ["N", 1.0, 0.3333, 0.1255], ["Ga", 0.1667, 0.6667, 0.1676], ["Ga", 0.3333, 1.0, 0.1676], ["Ga", 0.1667, 0.1667, 0.1676], ["Ga", 0.3333, 0.5, 0.1676], ["Ga", 0.5, 0.8333, 0.1676], ["Ga", 0.5, 0.3333, 0.1676], ["Ga", 0.6667, 0.6667, 0.1676], ["Ga", 0.8333, 1.0, 0.1676], ["Ga", 0.6667, 0.1667, 0.1676], ["Ga", 0.8333, 0.5, 0.1676], ["Ga", 0.0, 0.8333, 0.1676], ["Ga", 1.0, 0.3333, 0.1676], ["N", 0.0, 0.5, 0.1814], ["N", 0.1667, 0.8333, 0.1814], ["N", 0.0, 0.0, 0.1814], ["N", 0.1667, 0.3333, 0.1814], ["N", 0.3333, 0.6667, 0.1814], ["N", 0.3333, 0.1667, 0.1814], ["N", 0.5, 0.5, 0.1814], ["N", 0.6667, 0.8333, 0.1814], ["N", 0.5, 0.0, 0.1814], ["N", 0.6667, 0.3333, 0.1814], ["N", 0.8333, 0.6667, 0.1814], ["N", 0.8333, 0.1667, 0.1814], ["Ga", 0.0, 0.5, 0.2235], ["Ga", 0.1667, 0.8333, 0.2235], ["Ga", 0.0, 0.0, 0.2235], ["Ga", 0.1667, 0.3333, 0.2235], ["Ga", 0.3333, 0.6667, 0.2235], ["Ga", 0.3333, 0.1667, 0.2235], ["Ga", 0.5, 0.5, 0.2235], ["Ga", 0.6667, 0.8333, 0.2235], ["Ga", 0.5, 0.0, 0.2235], ["Ga", 0.6667, 0.3333, 0.2235], ["Ga", 0.8333, 0.6667, 0.2235], ["Ga", 0.8333, 0.1667, 0.2235], ["N", 0.1667, 0.6667, 0.2372], ["N", 0.3333, 1.0, 0.2372], ["N", 0.1667, 0.1667, 0.2372], ["N", 0.3333, 0.5, 0.2372], ["N", 0.5, 0.8333, 0.2372], ["N", 0.5, 0.3333, 0.2372], ["N", 0.6667, 0.6667, 0.2372], ["N", 0.8333, 1.0, 0.2372], ["N", 0.6667, 0.1667, 0.2372], ["N", 0.8333, 0.5, 0.2372], ["N", 0.0, 0.8333, 0.2372], ["N", 1.0, 0.3333, 0.2372], ["H", 0.3333, 1.0, 0.2592], ["H", 0.1667, 0.1667, 0.2592], ["H", 0.3333, 0.5, 0.2592], ["H", 0.5, 0.8333, 0.2592], ["H", 0.6667, 0.6667, 0.2592], ["H", 0.6667, 0.1667, 0.2592], ["H", 0.8333, 0.5, 0.2592], ["H", 0.0, 0.8333, 0.2592], ["H", 1.0, 0.3333, 0.2592], ["O", 0.5995, 0.9797, 0.8743], ["B", 0.0037, 0.1673, 0.7943], ["Hf", 0.2452, 0.4935, 0.807], ["N", 0.3903, 0.7288, 0.9595], ["O", 0.5695, 0.5076, 0.6434], ["O", 0.478, 0.2856, 0.9197], ["O", 0.8082, 0.5957, 0.9609], ["O", 0.027, 0.1956, 0.9187], ["O", 0.7528, 0.9216, 0.9], ["O", 0.4941, 0.8376, 0.7541], ["O", 0.2141, 0.6009, 0.8662], ["O", 0.6854, 0.1894, 0.6829], ["B", 0.5511, 0.4397, 0.7172], ["O", 0.8505, 0.6555, 0.6394], ["Hf", 0.2306, 0.1064, 0.6938], ["O", 0.9526, 0.9779, 0.9616], ["O", 0.3445, 0.8787, 0.8178], ["B", 0.1391, 0.0734, 0.7587], ["O", 0.4924, 0.037, 0.9602], ["B", 0.4636, 0.9043, 0.7307], ["B", 0.7719, 0.3623, 0.8822], ["O", 0.0522, 0.5108, 0.6397], ["N", 0.2663, 0.8022, 0.8965], ["B", 0.0683, 0.0168, 0.8789], ["O", 0.2726, 0.2994, 0.9256], ["Hf", 0.8597, 0.0436, 0.936], ["O", 0.868, 0.2029, 0.9637], ["B", 0.9993, 0.8395, 0.8956], ["B", 0.9517, 0.3069, 0.7285], ["B", 0.3942, 0.6882, 0.7523], ["O", 0.553, 0.4943, 0.8554], ["B", 0.4173, 0.0753, 0.6555], ["B", 0.3363, 0.9406, 0.8857], ["O", 0.4361, 0.0931, 0.6857], ["O", 0.1849, 0.9588, 0.8181], ["B", 0.1363, 0.6197, 0.8462], ["Hf", 0.9622, 0.581, 0.9323], ["O", 0.0551, 0.3138, 0.7905], ["O", 0.6671, 0.2192, 0.8803], ["O", 0.0304, 0.7441, 0.7945], ["O", 0.0495, 0.0654, 0.6773], ["B", 0.5448, 0.6584, 0.7156], ["O", 0.1269, 0.3593, 0.6778], ["O", 0.9671, 0.3953, 0.7056], ["O", 0.8749, 0.5171, 0.7843], ["O", 0.1036, 0.7822, 0.6428], ["O", 0.14, 0.7733, 0.9588], ["O", 0.42, 0.0291, 0.9078], ["B", 0.7847, 0.8456, 0.8806], ["O", 0.1636, 0.5876, 0.6835], ["O", 0.7867, 0.0212, 0.7131], ["N", 0.5734, 0.0408, 0.7221], ["B", 0.1159, 0.8886, 0.7941], ["N", 0.4318, 0.5994, 0.7362], ["O", 0.3344, 0.8239, 0.7201], ["B", 0.1971, 0.2512, 0.8499], ["B", 0.6709, 0.6272, 0.8521], ["O", 0.7963, 0.4029, 0.9107], ["O", 0.3066, 0.6677, 0.6416], ["B", 0.5266, 0.8014, 0.947], ["O", 0.6109, 0.3772, 0.7034], ["O", 0.9763, 0.4496, 0.9644], ["O", 0.601, 0.5777, 0.7058], ["B", 0.6751, 0.1139, 0.865], ["O", 0.1226, 0.9492, 0.7686], ["B", 0.1468, 0.2784, 0.9346], ["O", 0.1279, 0.9623, 0.8987], ["B", 0.9736, 0.6375, 0.7727], ["N", 0.928, 0.8897, 0.8769], ["O", 0.3127, 0.3148, 0.6851], ["O", 0.908, 0.9396, 0.6372], ["N", 0.0787, 0.1462, 0.7718], ["O", 0.2797, 0.3995, 0.7676], ["O", 0.3273, 0.1744, 0.9598], ["O", 0.7692, 0.1519, 0.8429], ["B", 0.9305, 0.9638, 0.6659], ["O", 0.6007, 0.7919, 0.7068], ["O", 0.1493, 0.9011, 0.6979], ["Hf", 0.4678, 0.825, 0.8014], ["B", 0.6317, 0.9536, 0.9028], ["B", 0.7324, 0.2377, 0.6558], ["B", 0.524, 0.3846, 0.8397], ["B", 0.6701, 0.4809, 0.9598], ["O", 0.8071, 0.1931, 0.6413], ["O", 0.9504, 0.7149, 0.9077], ["O", 0.7701, 0.6448, 0.8329], ["O", 0.0747, 0.3267, 0.7385], ["O", 0.0238, 0.6641, 0.7456], ["O", 0.2513, 0.3419, 0.638], ["Hf", 0.1263, 0.7301, 0.7099], ["B", 0.9929, 0.3328, 0.9612], ["O", 0.7036, 0.3431, 0.645], ["O", 0.8178, 0.2158, 0.7379], ["O", 0.2157, 0.128, 0.7344], ["O", 0.5188, 0.84, 0.9186], ["O", 0.5597, 0.4986, 0.9627], ["Hf", 0.7033, 0.5098, 0.6693], ["B", 0.2832, 0.9414, 0.8329], ["O", 0.3232, 0.1112, 0.6452], ["O", 0.4577, 0.3938, 0.7392], ["O", 0.0702, 0.6939, 0.8502], ["O", 0.6976, 0.078, 0.9207], ["B", 0.727, 0.0922, 0.7252], ["B", 0.0845, 0.4413, 0.6894], ["B", 0.2341, 0.3415, 0.667], ["O", 0.6583, 0.9671, 0.8093], ["O", 0.4919, 0.0295, 0.6412], ["B", 0.385, 0.4587, 0.7473], ["O", 0.6742, 0.7276, 0.8696], ["O", 0.5004, 0.2847, 0.8247], ["O", 0.2978, 0.649, 0.7729], ["B", 0.5624, 0.1114, 0.6972], ["O", 0.1057, 0.5448, 0.8207], ["O", 0.3278, 0.992, 0.8595], ["B", 0.7757, 0.0689, 0.8217], ["B", 0.3614, 0.2558, 0.9353], ["Hf", 0.5872, 0.1922, 0.9275], ["O", 0.8254, 0.4364, 0.8584], ["Hf", 0.8998, 0.5749, 0.8268], ["B", 0.736, 0.8942, 0.7005], ["O", 0.4312, 0.6522, 0.8184], ["O", 0.8141, 0.8672, 0.6822], ["O", 0.9403, 0.6415, 0.6815], ["O", 0.6581, 0.8575, 0.96], ["O", 0.9016, 0.0861, 0.8125], ["B", 0.1997, 0.6587, 0.8918], ["B", 0.9756, 0.7, 0.6544], ["B", 0.1227, 0.2937, 0.7636], ["Hf", 0.3304, 0.8563, 0.9384], ["N", 0.1303, 0.1394, 0.8641], ["B", 0.1775, 0.5945, 0.6524], ["N", 0.1267, 0.3429, 0.96], ["O", 0.6621, 0.3486, 0.9622], ["O", 0.258, 0.3626, 0.8342], ["O", 0.1114, 0.5694, 0.9125]]}, "definitions": "The barrier for holes is the channel's valence edge less the insulator's, and that for electrons is the insulator's conduction edge less the channel's. By our own rule, the glass's valence edge passes over one filled level for every 20 anions, which in oxides usually puts it 0.2 to 0.7 eV under the highest, and with nitrogen can put it further. Its conduction edge passes over up to as many empty levels that are spread over fewer than ten atoms.", "run_times": ["r²SCAN and HSE06 on the channel's crystal (4 atoms): 11 s on 16 vCPUs (Intel Xeon).", "melt, quench and vibrations of the glass with PET-MAD, 6 runs (126 atoms): 2,631 to 3,437 s each on 4 vCPUs (AMD EPYC).", "r²SCAN relaxation of the glass in the DFT code, 6 runs (126 atoms): 269 to 983 s each on 16 vCPUs (AMD EPYC, Intel Xeon).", "levels of the glass in the DFT code, once with HSE06 and twice with dielectric-dependent PBE0, 6 runs (126 atoms): 377 to 813 s each on 16 vCPUs (AMD EPYC, Intel Xeon).", "melt and quench of the insulator on the channel with PET-MAD, 10 runs (303 atoms): 735 to 3,627 s each on 16 vCPUs (AMD EPYC, Intel Xeon).", "r²SCAN relaxation of the stack in the DFT code, 10 runs (393 atoms): 541 to 1,406 s each on 16 vCPUs (AMD EPYC, Intel Xeon)."]}